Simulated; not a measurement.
{"property": "hyperfine couplings of a paramagnetic defect, as ESR and ENDOR would see them", "host": "wurtzite GaN", "formula": "GaN", "defect": "Fe on a site of Ga next to Zn on a site of Ga", "symbol": "Fe_Ga–Zn_Ga", "charge": 0, "spin_S": "2", "method": "Every coupling is calculated by DFT, and not measured, in the plane-wave PAW program VASP 6.6.1 (a patched build), with the tensors as in Szász, Hornos, Marsman and Gali (Phys. Rev. B 88, 075202). Each is under its method's name: the screened hybrid HSE06; DD-PBE0, an unscreened hybrid with a share of 1/ε∞ = 0.184 of exact exchange (with ε∞ from r²SCAN in our DFT code); the meta-GGA r²SCAN; or the GGA PBEsol. With less exact exchange a trapped carrier tends to spread further. The cell has 156 sites, on r²SCAN's lattice from our DFT code, with the Γ point alone, a cutoff of 405 eV and the PAW files Fe_pv, Ga_d_GW, N and Zn_GW. The starting structure and the spin came from an earlier search over sites, shapes and spins, in r²SCAN and HSE06 in our DFT code. HSE06 relaxed it at that spin, aiming at forces under 0.05 eV/Å. Each method was then made self-consistent at that one structure and spin, from HSE06's orbitals. To show the one k-point's error, which is probably smaller in the hybrids, PBEsol was also run on a 2×2×2 Monkhorst–Pack mesh. The contact term includes VASP's perturbative term for the core's polarisation at Fe and N, which VASP finds with a GGA's potential in every method. It leaves out the frozen core's polarisation at Ga and Zn. No zero-field splitting is given, since this method can't give one for spins on heavier atoms or on separate anions. The calculation is scalar-relativistic, with no spin–orbit coupling, and so has no g shift and no orbital term. It has no vibrations either. Nuclear spins, moments and abundances are from EasySpin's table, after Stone (IAEA INDC(NDS)-0658 and 0650). For Zn the quadrupole moment is from Stone's later table (INDC(NDS)-0833).", "lab_check": "For transition-metal guests' own nuclei, the method missed its check against 28 measured couplings: HSE06's median error in a coupling's size was 39%, with 8 within 30%. DD-PBE0's was 39%, r²SCAN's 51% and PBEsol's 48%. Even the 16 d³ and d⁵ ions of V to Fe, which have little orbital moment, were all too small in size in HSE06, by 30 to 57%. The 5 d⁷ and d⁸ ions of Co, Ni and Cu, whose orbital term is left out, were all too large, by 15 to 216%. For nuclei other than transition-metal guests' own, the method passed its check against 73 measured couplings of 45 centres: HSE06's median error in a coupling's size was 7%, with 65 within 30%. DD-PBE0's was 7%, r²SCAN's 10% and PBEsol's 19%. HSE06's median error in 16 measured quadrupole couplings' sizes was 8%, and 58 of 71 centres had the point group of their source's model. Signs weren't checked, and many of the measured values were read from abstracts or from others' tables. Another 8 measured centres have no finished calculation.", "known_error": "In tests in HSE06 on a few centres, the largest coupling of the atom with the most spin changed by up to 7% in a cell twice as large (5 centres, in SiC, AlN, Si₃N₄ and HfO₂), by up to 3% with a higher cutoff and finer grids (9 centres), and by under 1% when relaxed further (10). In the first two of those tests, weaker couplings changed by up to 11% and 6%. All of those were at the Γ point. For five more centres in smaller cells of InGaZnO₄, In₂O₃ and ZnO, three of them at a mean-value point, the higher cutoff and finer grids changed none by over 4%. In narrower gaps the spin reaches further, and the errors are larger: for Se⁺ in Si, in PBEsol, 512 sites on a mesh changed the nearest Si's coupling by about 20%, and a weaker one by over a factor of two. Each PAW file was tested on a few small radicals or free ions, against all-electron X2C in PySCF in the same functional, with the coupling's operator by our own code. Each isotope below has VASP's error in a for the worst test with s-like spin, and for the worst with pure p or d spin, whose a comes from polarisation alone, where there was such a test. Those errors are percentages of the all-electron HSE06 value, and a positive one lies on the side away from zero. With p or d spin, much of r²SCAN's and PBEsol's difference from HSE06 in a is this error in the core's treatment, so b and the atoms' spins compare the functionals more fairly. The field gradients weren't tested in that way. Quadrupole couplings of B, Zn, Ga, Ge and In may be somewhat off. Searching 61 defects again, with three times the random moves, found a lower state at 7 of their 183 stable charges (4%).", "definitions": "Couplings are for H = S·A·I, with the state's whole spin S, and include the sign of the isotope's magnetic moment. The isotropic part a is the contact term. The axial part b is half of the dipolar principal value of largest size, so an axial tensor has a + 2b along its axis and a − b across it. At g = 2, 28.0 MHz splits a line by 1 mT. Vzz is the electric field gradient's principal value of largest size, and η is |Vxx − Vyy|/|Vzz|. In the methods other than HSE06, b and Vzz are from the principal values whose axes lie nearest to HSE06's. An atom's spin is the net spin, in electrons, of all the space that is nearer to it than to any other atom, so a vacancy's is shared among its neighbours. The parts by angular momentum are those within its PAW sphere, which misses much of a diffuse orbital and can take in some of a neighbour's. Places are in Å from the defect's middle. They and the axes are in the Cartesian frame of the primitive cell below. A small v is a vacancy.", "notes": ["Spin lies in the d shell of Fe. Except in high-spin d⁵ and octahedral d³, the missing orbital term can change its couplings by up to a factor of three, or even their sign."], "structure_in_HSE06": {"in_words": "One Zn lies on a 4-fold site of Ga, with 4 N at 1.99 to 2.13 Å. One Fe lies on a 4-fold site of Ga, with 4 N at 1.87 to 1.95 Å. Those two atoms are 3.19 Å apart.", "atoms_as_element_x_y_z_spin": ["Zn -1.60 0.02 0.02 -0.01", "Fe 1.60 -0.02 -0.02 3.84", "N 0.14 -0.98 -0.69 -0.18", "N 3.15 -0.95 -0.66 0.02", "N 1.60 1.82 -0.65 0.16", "N 1.61 -0.02 1.93 0.16", "N -1.57 1.89 -0.68 -0.01", "N -1.57 -0.02 2.02 -0.01", "N -3.19 -0.98 -0.68 -0.06"]}, "spin_on_all_atoms_by_element": {"HSE06": {"Fe": 3.84, "Ga": 0.12, "N": 0.05, "Zn": -0.01}, "DD-PBE0": {"Fe": 3.7, "Ga": 0.13, "N": 0.18, "Zn": -0.01}, "r²SCAN": {"Fe": 3.58, "Ga": 0.14, "N": 0.29, "Zn": -0.01}, "PBEsol": {"Fe": 3.26, "Ga": 0.16, "N": 0.57, "Zn": 0.0}, "PBEsol on the mesh": {"Fe": 3.25, "Ga": 0.17, "N": 0.59, "Zn": 0.0}}, "isotopes": {"⁵⁷Fe": {"I": "1/2", "γ/2π_MHz/T": 1.379, "natural_abundance_percent": 2.119, "tests_on_radicals": {"with pure d spin": {"all_electron_a_in_HSE06_MHz": -40.0, "VASP's_error_percent": {"HSE06": -3, "r²SCAN": 23, "PBEsol": 2}}}}, "⁶⁷Zn": {"I": "5/2", "γ/2π_MHz/T": 2.669, "Q_barn": 0.122, "natural_abundance_percent": 4.1, "tests_on_radicals": {"with s-like spin": {"all_electron_a_in_HSE06_MHz": 577, "VASP's_error_percent": {"HSE06": -2, "r²SCAN": -1, "PBEsol": 0}}, "VASP's_error_in_b_in_HSE06_percent": 3}}, "⁶⁹Ga": {"I": "3/2", "γ/2π_MHz/T": 10.248, "Q_barn": 0.171, "natural_abundance_percent": 60.108, "tests_on_radicals": {"with s-like spin": {"all_electron_a_in_HSE06_MHz": 1783, "VASP's_error_percent": {"HSE06": -1, "r²SCAN": -3, "PBEsol": 0}}, "with pure p spin": {"all_electron_a_in_HSE06_MHz": -310, "VASP's_error_percent": {"HSE06": 22, "r²SCAN": 31, "PBEsol": 5}}, "VASP's_error_in_b_in_HSE06_percent": -2}}, "¹⁴N": {"I": "1", "γ/2π_MHz/T": 3.078, "Q_barn": 0.02044, "natural_abundance_percent": 99.632, "tests_on_radicals": {"with s-like spin": {"all_electron_a_in_HSE06_MHz": 127, "VASP's_error_percent": {"HSE06": 2, "r²SCAN": 13, "PBEsol": 5}}, "with pure p spin": {"all_electron_a_in_HSE06_MHz": 26.2, "VASP's_error_percent": {"HSE06": 6, "r²SCAN": 67, "PBEsol": 22}}, "VASP's_error_in_b_in_HSE06_percent": 3}}}, "about_the_shells": "No symmetry was imposed on the runs. The approximate point group has those of the crystal's operations that keep the nearby atoms within 0.07 Å (0.2 Å in a flexible network, if its bonds match), and the main spins and their couplings within 15%, in HSE06 or on a mesh if one was run. Spins and tensors are averaged over it, since the supercell and its k-point often have less symmetry than the defect. Where they split like nuclei by more than that, the group found is too low. A shell is the nuclei of one element that lie about as far from the defect's middle and whose principal values match within about 5% of the largest, by symmetry or by chance. Its values are their mean, and its place, neighbours and axis are those of one of them. Only the defect's own atoms, those with the most spin and the most strongly coupled are given, and none that lies nearly as close to the defect's image in the next cell. The values are for one frozen structure, whose spin can be gathered on fewer atoms than ESR finds. A real centre that hops or tunnels between like distortions shows their average, and one on another of the host's sites may differ.", "approximate_point_group": "C1", "shells": [{"nucleus": "⁵⁷Fe", "count": 1, "role": "the defect's own and the one with the most spin in HSE06", "place_Å": "1.60 -0.02 -0.02", "neighbours": "4 N at 1.87 to 1.95 Å", "spin_on_each_atom": {"HSE06": 3.837, "DD-PBE0": 3.7, "r²SCAN": 3.576, "PBEsol": 3.262, "PBEsol on the mesh": 3.246}, "spin_in_its_sphere_in_HSE06": {"s": 0.019, "p": 0.072, "d": 3.661}, "isotropic_a_MHz": {"HSE06": -15.1, "DD-PBE0": -14.4, "r²SCAN": -10.8, "PBEsol": -11.6, "PBEsol on the mesh": -11.5}, "core's_part_of_a_in_HSE06_MHz": -31.6, "axial_b_MHz": {"HSE06": 1.63, "DD-PBE0": 1.97, "r²SCAN": 2.14, "PBEsol": 2.85, "PBEsol on the mesh": 2.93}, "principal_values_in_HSE06_MHz": [-18.0, -15.5, -11.9], "axis_of_b_in_HSE06": "0.00 -0.55 0.84"}, {"nucleus": "⁶⁷Zn", "count": 1, "role": "the defect's own", "place_Å": "-1.60 0.02 0.02", "from_the_nearest_atom_with_the_most_spin_Å": 3.19, "neighbours": "4 N at 1.99 to 2.13 Å", "spin_on_each_atom": {"HSE06": -0.011, "DD-PBE0": -0.008, "r²SCAN": -0.007, "PBEsol": 0.001, "PBEsol on the mesh": 0.001}, "spin_in_its_sphere_in_HSE06": {"s": 0.007, "p": -0.003, "d": -0.017}, "isotropic_a_MHz": {"HSE06": 7.19, "DD-PBE0": 5.78, "r²SCAN": 4.87, "PBEsol": 2.61, "PBEsol on the mesh": 2.78}, "axial_b_MHz": {"HSE06": -0.54, "DD-PBE0": -0.35, "r²SCAN": -0.12, "PBEsol": 0.17, "PBEsol on the mesh": 0.17}, "principal_values_in_HSE06_MHz": [8.25, 7.22, 6.1], "quadrupole_coupling_eQVzz/h_MHz": {"HSE06": 21.9, "DD-PBE0": 20.9, "r²SCAN": 19.5, "PBEsol": 19.3, "PBEsol on the mesh": 19.4}, "η_in_HSE06": 0.37}, {"nucleus": "⁶⁹Ga", "count": 1, "place_Å": "0.03 -0.94 -2.65", "from_the_nearest_atom_with_the_most_spin_Å": 3.2, "neighbours": "4 N at 1.94 to 1.97 Å", "spin_on_each_atom": {"HSE06": 0.015, "DD-PBE0": 0.015, "r²SCAN": 0.016, "PBEsol": 0.018, "PBEsol on the mesh": 0.018}, "spin_in_its_sphere_in_HSE06": {"s": 0.005, "p": 0.013, "d": -0.001}, "isotropic_a_MHz": {"HSE06": 23.8, "DD-PBE0": 22.8, "r²SCAN": 24.1, "PBEsol": 23.8, "PBEsol on the mesh": 23.0}, "axial_b_MHz": {"HSE06": 1.82, "DD-PBE0": 1.93, "r²SCAN": 2.05, "PBEsol": 2.36, "PBEsol on the mesh": 2.37}, "principal_values_in_HSE06_MHz": [27.4, 22.2, 21.7], "axis_of_b_in_HSE06": "0.11 0.09 0.99", "quadrupole_coupling_eQVzz/h_MHz": {"HSE06": 12.7, "DD-PBE0": 12.3, "r²SCAN": 11.3, "PBEsol": 11.3, "PBEsol on the mesh": 11.7}, "η_in_HSE06": 0.09}, {"nucleus": "⁶⁹Ga", "count": 1, "place_Å": "0.03 -2.82 0.00", "from_the_nearest_atom_with_the_most_spin_Å": 3.2, "neighbours": "4 N at 1.94 to 1.96 Å", "spin_on_each_atom": {"HSE06": 0.015, "DD-PBE0": 0.016, "r²SCAN": 0.017, "PBEsol": 0.019, "PBEsol on the mesh": 0.019}, "spin_in_its_sphere_in_HSE06": {"s": 0.005, "p": 0.013, "d": -0.001}, "isotropic_a_MHz": {"HSE06": 23.0, "DD-PBE0": 21.9, "r²SCAN": 22.9, "PBEsol": 22.2, "PBEsol on the mesh": 24.4}, "axial_b_MHz": {"HSE06": 1.75, "DD-PBE0": 1.87, "r²SCAN": 2.0, "PBEsol": 2.31, "PBEsol on the mesh": 2.25}, "principal_values_in_HSE06_MHz": [26.5, 21.6, 20.9], "axis_of_b_in_HSE06": "0.06 0.91 -0.41", "quadrupole_coupling_eQVzz/h_MHz": {"HSE06": 9.25, "DD-PBE0": 8.85, "r²SCAN": 7.76, "PBEsol": 8.09, "PBEsol on the mesh": 8.21}, "η_in_HSE06": 0.25}, {"nucleus": "⁶⁹Ga", "count": 1, "place_Å": "3.19 -2.81 -0.01", "from_the_nearest_atom_with_the_most_spin_Å": 3.21, "neighbours": "4 N at 1.94 to 1.97 Å", "spin_on_each_atom": {"HSE06": 0.011, "DD-PBE0": 0.012, "r²SCAN": 0.012, "PBEsol": 0.014, "PBEsol on the mesh": 0.014}, "spin_in_its_sphere_in_HSE06": {"s": 0.003, "p": 0.007, "d": 0.002}, "isotropic_a_MHz": {"HSE06": 13.2, "DD-PBE0": 13.4, "r²SCAN": 14.3, "PBEsol": 15.0, "PBEsol on the mesh": 16.3}, "axial_b_MHz": {"HSE06": 1.34, "DD-PBE0": 1.39, "r²SCAN": 1.43, "PBEsol": 1.63, "PBEsol on the mesh": 1.6}, "principal_values_in_HSE06_MHz": [15.8, 12.2, 11.4], "axis_of_b_in_HSE06": "-0.07 0.95 -0.32", "quadrupole_coupling_eQVzz/h_MHz": {"HSE06": 9.08, "DD-PBE0": 9.26, "r²SCAN": 8.7, "PBEsol": 9.09, "PBEsol on the mesh": 9.11}, "η_in_HSE06": 0.31}, {"nucleus": "⁶⁹Ga", "count": 1, "place_Å": "3.19 -0.94 -2.63", "from_the_nearest_atom_with_the_most_spin_Å": 3.2, "neighbours": "4 N at 1.94 to 1.98 Å", "spin_on_each_atom": {"HSE06": 0.011, "DD-PBE0": 0.011, "r²SCAN": 0.012, "PBEsol": 0.013, "PBEsol on the mesh": 0.014}, "spin_in_its_sphere_in_HSE06": {"s": 0.003, "p": 0.008, "d": 0.001}, "isotropic_a_MHz": {"HSE06": 12.6, "DD-PBE0": 12.9, "r²SCAN": 14.0, "PBEsol": 14.9, "PBEsol on the mesh": 15.6}, "axial_b_MHz": {"HSE06": 1.43, "DD-PBE0": 1.5, "r²SCAN": 1.54, "PBEsol": 1.75, "PBEsol on the mesh": 1.74}, "principal_values_in_HSE06_MHz": [15.5, 11.5, 10.9], "axis_of_b_in_HSE06": "-0.10 0.09 0.99", "quadrupole_coupling_eQVzz/h_MHz": {"HSE06": 11.9, "DD-PBE0": 12.0, "r²SCAN": 11.5, "PBEsol": 11.6, "PBEsol on the mesh": 11.9}, "η_in_HSE06": 0.13}, {"nucleus": "⁶⁹Ga", "count": 1, "place_Å": "4.78 -0.01 0.00", "from_the_nearest_atom_with_the_most_spin_Å": 3.19, "neighbours": "4 N at 1.94 to 1.99 Å", "spin_on_each_atom": {"HSE06": 0.005, "DD-PBE0": 0.005, "r²SCAN": 0.006, "PBEsol": 0.007, "PBEsol on the mesh": 0.007}, "spin_in_its_sphere_in_HSE06": {"s": 0.003, "p": 0.002, "d": -0.001}, "isotropic_a_MHz": {"HSE06": 13.1, "DD-PBE0": 12.7, "r²SCAN": 13.2, "PBEsol": 11.2, "PBEsol on the mesh": 11.2}, "axial_b_MHz": {"HSE06": 0.43, "DD-PBE0": 0.49, "r²SCAN": 0.57, "PBEsol": 0.82, "PBEsol on the mesh": 0.76}, "principal_values_in_HSE06_MHz": [14.0, 12.9, 12.5], "axis_of_b_in_HSE06": "0.99 0.09 0.12", "quadrupole_coupling_eQVzz/h_MHz": {"HSE06": 13.9, "DD-PBE0": 13.9, "r²SCAN": 12.8, "PBEsol": 13.1, "PBEsol on the mesh": 13.3}, "η_in_HSE06": 0.22}, {"nucleus": "¹⁴N", "count": 1, "place_Å": "1.61 -0.02 1.93", "from_the_nearest_atom_with_the_most_spin_Å": 1.95, "neighbours": "1 Fe at 1.95 Å and 3 Ga at 1.95 to 1.97 Å", "spin_on_each_atom": {"HSE06": 0.162, "DD-PBE0": 0.171, "r²SCAN": 0.179, "PBEsol": 0.197, "PBEsol on the mesh": 0.2}, "spin_in_its_sphere_in_HSE06": {"s": 0.011, "p": 0.097}, "isotropic_a_MHz": {"HSE06": 7.05, "DD-PBE0": 6.94, "r²SCAN": 8.49, "PBEsol": 6.41, "PBEsol on the mesh": 6.53}, "core's_part_of_a_in_HSE06_MHz": -1.83, "axial_b_MHz": {"HSE06": 1.47, "DD-PBE0": 1.51, "r²SCAN": 1.54, "PBEsol": 1.39, "PBEsol on the mesh": 1.37}, "principal_values_in_HSE06_MHz": [10.0, 6.13, 5.02], "axis_of_b_in_HSE06": "-0.01 0.00 1.00", "quadrupole_coupling_eQVzz/h_MHz": {"HSE06": -0.76, "DD-PBE0": -0.76, "r²SCAN": -0.79, "PBEsol": -0.79, "PBEsol on the mesh": -0.78}, "η_in_HSE06": 0.5}], "agreement_between_methods": {"about": "Each is against HSE06. The overlap is 1 − Σ|s − s′|/Σ(|s| + |s′|) over all atoms, and is 1 where their spins are the same. The counts and the mean are over the shells above that have a principal value of 5 MHz or more in HSE06, and the mean is of the changes' sizes, in the principal value whose axis lies nearest to that of HSE06's largest.", "DD-PBE0": {"overlap_of_the_atoms'_spins": 0.97, "shells_with_the_same_sign_of_a": "8 of 8", "same_strongest_shell": true, "mean_change_in_the_largest_principal_value_percent": 4}, "r²SCAN": {"overlap_of_the_atoms'_spins": 0.94, "shells_with_the_same_sign_of_a": "8 of 8", "same_strongest_shell": true, "mean_change_in_the_largest_principal_value_percent": 12}, "PBEsol": {"overlap_of_the_atoms'_spins": 0.87, "shells_with_the_same_sign_of_a": "8 of 8", "same_strongest_shell": true, "mean_change_in_the_largest_principal_value_percent": 17}}, "host_crystal": {"space_group": "P6_3mc", "primitive_cell_Å": ["3.1839 0.0000 0.0000", "-1.5920 2.7574 0.0000", "0.0000 0.0000 5.1846"], "supercell_matrix": [[3, -1, 1], [-2, -3, 2], [1, -2, -2]], "nearest_image_Å": 12.6}, "run_times": ["a rough start in PBEsol or PBEsol+U, an HSE06 relaxation, and the couplings in HSE06 and then in the three other methods, and in PBEsol on a mesh, in VASP (156 atoms): 9,426 s on 32 vCPUs (Intel Xeon)."]}